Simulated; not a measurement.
{"formula": "GaP", "space_group": "F-43m", "property": "relaxed structure and ground state", "method": {"name": "SCAN", "program": "VASP 6.6.1", "in_general": "The crystal is relaxed with density functional theory in VASP, a plane-wave PAW code, using SCAN, a meta-GGA functional, with spin. DFT starts from a learned potential's guess (PET-MAD or PET-OMat) where that lies near the starting structure, and from the starting structure too where the guess goes far. A few collinear magnetic orders are tried wherever a moment survives, and the relaxation keeps the starting symmetry unless such an order lowers it. All this is at 0 K, for perfectly ordered crystals, without zero-point energy, spin–orbit coupling, a Hubbard U or long-range dispersion forces. VASP gives the energies, forces and stresses, and our own optimiser moves the atoms and the cell, with the stress corrected for the finite cutoff."}, "values": {"volume_Å3_per_atom": 20.17, "density_g_per_cm3": 4.14, "formation_energy_eV_per_atom": -0.464, "band_gap_eV": 1.82, "least_direct_gap_eV": 2.27, "magnetic_order": "none"}, "structure": {"cell": {"a": 5.444}, "sites": [["Ga", "4a", 0, 0, 0], ["P", "4c", 0.25, 0.25, 0.25]], "relaxed_in": "SCAN", "starting_structure": "a measured one from the Crystallography Open Database", "before_relaxation": {"space_group": "F-43m", "cell": {"a": 5.45}, "sites": [["Ga", "4a", 0, 0, 0], ["P", "4c", 0.25, 0.25, 0.25]]}}, "measured": ["Measured at an unlisted temperature: a = 5.450 Å (Wyckoff, Crystal Structures, volume 1, 1963; COD 9008846). The relaxed volume is 0.3% smaller."], "notes_on_the_results": {"notes": ["Relaxed GaP: space group F-43m, 2 atoms in the primitive cell, 20.17 Å³ per atom, 4.14 g/cm³", "Neighbours: Ga has 4 P at 2.36 Å [GaP₄ tetrahedron]. P has 4 Ga at 2.36 Å. The shortest Ga–Ga distance is 3.85 Å.", "Formation energy: −0.464 eV per atom, from α-Ga (space group Cmce) and black P (space group Cmce; measured enthalpies usually start from red P or else from white P, which lies higher).", "Magnetism: no moments survive from a start with parallel spins.", "Band gap (SCAN): 1.82 eV, indirect, from Γ to a point near k = (0.85, 0, 0). The least direct gap is 2.27 eV, at Γ. Here k is in the reciprocal axes of the conventional cell."]}, "run_times": {"this_calculation": ["VASP, SCAN single point, 2 runs (2 atoms): 1.8 min (5×5×5 k-mesh, spin-polarised, light settings) and 2.5 min (8×8×8 k-mesh) on 4 vCPUs (AMD EPYC).", "The learned potential PET-OMat, finite-difference Hessian to precondition DFT's relaxation (2 atoms): 13 s on 4 vCPUs (AMD EPYC).", "VASP, SCAN relaxation (2 atoms, 5×5×5 k-mesh, 3 steps): 3.1 min on 4 vCPUs (AMD EPYC).", "VASP, SCAN single point with band energies (2 atoms, 6×6×6 k-mesh, bands at 88 k-points): 3.2 min on 4 vCPUs (AMD EPYC).", "Together these used 43 vCPU-minutes."]}}